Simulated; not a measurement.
{"formula": "Li2WO4", "space_group": "R-3", "property": "Bader charges", "method": {"name": "r²SCAN, with Bader's analysis of the density", "program": "our DFT code", "known_error": "In our tests on over 100 crystals, our DFT code's and VASP's mean charges of an element differed by 0.01 e in the median, and by about 0.3 e at most, in perchlorates, where our DFT code's match a calculation with all the electrons."}, "notes": ["A Bader charge is not an oxidation state: in a salt it's usually smaller, and in an alloy it also counts how the atoms share the space.", "Our own script averages the atoms' charges, and gives any maximum of the density on a bond between two like atoms of a non-metal or metalloid to those atoms.", "The values leave out spin–orbit coupling.", "The remaining notes are on the crystal's structure and ground state.", "In a wide-gap oxide of Ti, V, Nb, Ta, Mo or W, the gap in r²SCAN is typically 0 to 15% below the measured edge of absorption, by our tests."], "values": {"mean_charges_e": {"Li": 0.9, "W": 2.96, "O": -1.19}, "mean_basin_volumes_Å3": {"Li": 3.1, "W": 11.5, "O": 18.3}}, "structure": {"cell": {"a": 14.336, "c": 9.553}, "sites": [["Li", "18f", 0.0191, 0.2112, 0.4135], ["Li", "18f", 0.0241, 0.2148, 0.085], ["W", "18f", 0.0202, 0.2157, 0.7493], ["O", "18f", 0.0008, 0.3287, 0.7477], ["O", "18f", 0.0913, 0.2166, 0.9034], ["O", "18f", 0.0884, 0.2143, 0.5942], ["O", "18f", 0.098, 0.2073, 0.2495]], "relaxed_in": "r²SCAN", "starting_structure": "a measured one from the Crystallography Open Database"}, "ground_state": {"method": "r²SCAN", "program": "our DFT code", "energy_above_hull_meV_per_atom": 0, "magnetic_order": "none"}, "notes_on_the_results": {"notes": ["The basins leave out 4% of the cell, where the density is under 0.001 electrons per bohr³."]}, "run_times": {"this_property": ["Our DFT code, r²SCAN single point with Bader charges (42 atoms, 80 k-points): 28 s on 16 vCPUs (AMD EPYC)."]}}